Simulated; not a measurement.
{"material": "amorphous Mg₀.₆Al₀.₄O₁.₂ on InGaP₂", "family": "amorphous insulators on silicon, germanium and other cubic channels", "design": {"channel": "InGaP2", "host": "Mg", "guest": "Al", "share": 0.4, "nitrogen": 0}, "what": "one cell of amorphous Mg₀.₆Al₀.₄O₁.₂", "formula": "Al24Mg36O72", "method": "Quenched from the melt with the learned potential PET-MAD, which also gave the vibrations, and relaxed with its cell in r²SCAN (our DFT code). The gap with vibrations is from one snapshot, so its difference from the gap at rest is noisy. A gap is at Γ. It passes over one filled level for every 20 anions, and up to as many empty ones that are spread over fewer than ten atoms. The optical permittivity is from r²SCAN in VASP.", "check_against_measurements": {"summary": "This method failed its check, against internal photoemission from one group on 12 channels and photoemission from seven groups on silicon. Between channels, a change in the insulator's conduction edge over the channel's valence edge was 0.68 eV off (root mean square), where 0.5 was allowed and predicting no change gives 0.70. A change of insulator was 0.69 eV off for electrons, against 0.64, and 0.87 for holes, against 0.92. Without silica, both were about twice as far off as predicting no change. Against internal photoemission, the conduction edges of insulators other than silica lay 0.5 eV too low on silicon, on average, and 0.5 eV too high on germanium. Barriers for holes were 0.7 eV too high on average, and Al₂O₃'s and HfO₂'s on silicon 0.9 to 2.3 eV too high. Nine of the alloy channels weren't compared, SiGe among them. The channel's gap, which the barrier for electrons subtracts, is unchecked, as are the density, the permittivity and the bonds.", "properties": {}}, "caveats": ["By our own rule, a cell is partly crystallised if its cations' strongest Bragg peak is over half a perfect crystal's. Glassy ones have 0.15 to 0.4 of it, and some lie between.", "The hybrid's gaps of these glasses can miss those of real films by about 2 eV either way. Silica's is 9.9 eV against a measured 8.9 (Afanas'ev and Stesmans, 2000)."], "quench_ps": 14.1, "partly_crystallised": false, "density_g_cm3": 2.781, "optical_permittivity_zz": 2.672, "gap_ev": {"r2scan": 3.809, "hse06": 4.849, "dielectric_dependent_pbe0": 6.778, "dielectric_dependent_pbe0_with_vibrations": 6.581}, "cations": {"Al": {"anions_around": 4.167, "median_bond_angstrom": 1.767}, "Mg": {"anions_around": 4.528, "median_bond_angstrom": 2.025}}, "largest_force_left_ev_angstrom": 0.035, "structure_from_learned_potential": {"lattice_angstrom": [[11.654, 0.0, 0.0], [0.0, 11.654, 0.0], [0.0, 0.0, 11.654]], "sites_fractional": [["Mg", 0.5933, 0.4204, 0.7384], ["O", 0.7028, 0.8757, 0.0328], ["Mg", 0.6279, 0.9818, 0.6485], ["Mg", 0.5738, 0.3557, 0.9702], ["O", 0.0079, 0.1753, 0.9642], ["O", 0.7189, 0.1356, 0.6482], ["Al", 0.0464, 0.7932, 0.8687], ["O", 0.0099, 0.3995, 0.3514], ["O", 0.2332, 0.5152, 0.3356], ["O", 0.6446, 0.7622, 0.2616], ["Mg", 0.517, 0.414, 0.5049], ["Mg", 0.3061, 0.5001, 0.6169], ["Al", 0.151, 0.1966, 0.9249], ["O", 0.5737, 0.9809, 0.2742], ["O", 0.0547, 0.1992, 0.2292], ["O", 0.1624, 0.1959, 0.7757], ["Mg", 0.207, 0.1278, 0.276], ["Al", 0.3447, 0.7551, 0.031], ["O", 0.5935, 0.5317, 0.6036], ["O", 0.2451, 0.9141, 0.6319], ["Mg", 0.0425, 0.3637, 0.1812], ["Mg", 0.3737, 0.5472, 0.8502], ["Mg", 0.5265, 0.4726, 0.1798], ["O", 0.7831, 0.0762, 0.8721], ["Mg", 0.9489, 0.3377, 0.9105], ["Mg", 0.2572, 0.4718, 0.0744], ["Al", 0.245, 0.9483, 0.9642], ["O", 0.8169, 0.5487, 0.2484], ["O", 0.4412, 0.6149, 0.2502], ["O", 0.7653, 0.9038, 0.5937], ["Mg", 0.5051, 0.0737, 0.1557], ["Mg", 0.1188, 0.6064, 0.2662], ["O", 0.0609, 0.9682, 0.1577], ["O", 0.2192, 0.9654, 0.3353], ["Mg", 0.9204, 0.8999, 0.6473], ["O", 0.6438, 0.2618, 0.8423], ["O", 0.5611, 0.2092, 0.2488], ["O", 0.5416, 0.4972, 0.8814], ["O", 0.5502, 0.7378, 0.8889], ["Mg", 0.0051, 0.6581, 0.567], ["O", 0.7418, 0.1265, 0.3824], ["O", 0.7622, 0.4515, 0.7179], ["O", 0.8101, 0.4693, 0.4868], ["O", 0.1211, 0.6923, 0.7896], ["O", 0.7689, 0.0906, 0.143], ["Mg", 0.5477, 0.8799, 0.9819], ["Al", 0.9018, 0.5024, 0.3751], ["Mg", 0.9753, 0.7802, 0.372], ["O", 0.0008, 0.0319, 0.7033], ["O", 0.4613, 0.8101, 0.1071], ["Mg", 0.2836, 0.2992, 0.715], ["Al", 0.3376, 0.239, 0.0448], ["Al", 0.5398, 0.1458, 0.8767], ["O", 0.0085, 0.6095, 0.4022], ["Al", 0.6238, 0.6149, 0.9409], ["Al", 0.7445, 0.2005, 0.5146], ["Mg", 0.4967, 0.6682, 0.5862], ["O", 0.3608, 0.8569, 0.9056], ["O", 0.2432, 0.8559, 0.0868], ["Mg", 0.0071, 0.1785, 0.6343], ["O", 0.4999, 0.8615, 0.6837], ["Mg", 0.4982, 0.2009, 0.6254], ["O", 0.5081, 0.0811, 0.7485], ["O", 0.5213, 0.0132, 0.5122], ["O", 0.243, 0.4643, 0.776], ["Al", 0.7489, 0.0205, 0.0068], ["Al", 0.7775, 0.6969, 0.2757], ["O", 0.2146, 0.3574, 0.5586], ["O", 0.6017, 0.2625, 0.5029], ["O", 0.5747, 0.0517, 0.9942], ["Al", 0.5352, 0.7048, 0.1805], ["Al", 0.7182, 0.1933, 0.247], ["O", 0.9169, 0.8341, 0.8061], ["Al", 0.7391, 0.5401, 0.596], ["Al", 0.1073, 0.5385, 0.7532], ["O", 0.3774, 0.6679, 0.7242], ["O", 0.81, 0.6684, 0.6327], ["O", 0.8905, 0.2465, 0.5259], ["O", 0.6562, 0.3861, 0.1086], ["O", 0.8615, 0.8096, 0.2118], ["O", 0.172, 0.6025, 0.5906], ["Mg", 0.9576, 0.2402, 0.368], ["Mg", 0.1483, 0.9574, 0.4923], ["O", 0.0266, 0.8317, 0.5252], ["Mg", 0.5551, 0.8813, 0.4056], ["O", 0.1066, 0.5145, 0.1296], ["Al", 0.767, 0.1923, 0.7781], ["Al", 0.1714, 0.8882, 0.2193], ["O", 0.2088, 0.3127, 0.0058], ["Mg", 0.1305, 0.4745, 0.4634], ["Mg", 0.9891, 0.5625, 0.0217], ["Mg", 0.1656, 0.028, 0.7297], ["O", 0.4449, 0.3617, 0.6673], ["Al", 0.4156, 0.2796, 0.2644], ["O", 0.4049, 0.5588, 0.4982], ["O", 0.3328, 0.1549, 0.6084], ["Al", 0.7924, 0.4161, 0.1587], ["Al", 0.9713, 0.8524, 0.1149], ["O", 0.818, 0.3047, 0.2584], ["Al", 0.2451, 0.2191, 0.5027], ["Mg", 0.8638, 0.5713, 0.7848], ["Al", 0.3763, 0.533, 0.356], ["O", 0.4679, 0.4079, 0.3369], ["O", 0.6007, 0.7538, 0.4958], ["O", 0.3557, 0.1543, 0.17], ["O", 0.8997, 0.9555, 0.0172], ["Mg", 0.5679, 0.1144, 0.3933], ["Mg", 0.9699, 0.1024, 0.1155], ["O", 0.3911, 0.3691, 0.1303], ["Mg", 0.2262, 0.7449, 0.6625], ["O", 0.3127, 0.228, 0.3682], ["O", 0.8196, 0.7305, 0.4139], ["O", 0.5972, 0.6055, 0.0887], ["O", 0.9092, 0.4084, 0.0646], ["O", 0.0873, 0.7677, 0.2436], ["Mg", 0.7126, 0.912, 0.2045], ["O", 0.9883, 0.5127, 0.6557], ["O", 0.1257, 0.9257, 0.8768], ["O", 0.992, 0.7422, 0.0063], ["Al", 0.4457, 0.7842, 0.793], ["O", 0.0058, 0.4986, 0.8693], ["O", 0.117, 0.1344, 0.4972], ["Al", 0.7428, 0.77, 0.5375], ["Mg", 0.3988, 0.991, 0.628], ["Mg", 0.8186, 0.7919, 0.9376], ["O", 0.2583, 0.0963, 0.9727], ["O", 0.7714, 0.6322, 0.914], ["Mg", 0.8889, 0.3808, 0.6307], ["Mg", 0.95, 0.0248, 0.866], ["O", 0.899, 0.2658, 0.7623], ["O", 0.321, 0.6131, 0.9977], ["O", 0.4471, 0.2444, 0.9429]]}, "structure_after_r2scan": {"lattice_angstrom": [[11.704, -0.019, 0.277], [-0.019, 11.471, -0.159], [0.277, -0.159, 11.905]], "sites_fractional": [["Mg", 0.5901, 0.424, 0.7367], ["O", 0.6984, 0.8788, 0.0217], ["Mg", 0.6274, 0.9796, 0.6447], ["Mg", 0.5745, 0.3596, 0.9719], ["O", 0.0124, 0.1795, 0.9656], ["O", 0.7174, 0.1411, 0.6453], ["Al", 0.0453, 0.7961, 0.8669], ["O", 0.0091, 0.4023, 0.3383], ["O", 0.2365, 0.5119, 0.3436], ["O", 0.6396, 0.7606, 0.2606], ["Mg", 0.521, 0.4194, 0.5047], ["Mg", 0.3102, 0.5028, 0.6203], ["Al", 0.1596, 0.198, 0.936], ["O", 0.5676, 0.979, 0.2733], ["O", 0.0561, 0.1955, 0.2265], ["O", 0.1819, 0.1919, 0.7923], ["Mg", 0.2075, 0.1285, 0.278], ["Al", 0.3433, 0.7575, 0.0323], ["O", 0.5952, 0.5372, 0.6063], ["O", 0.2487, 0.9121, 0.6295], ["Mg", 0.0518, 0.3601, 0.1695], ["Mg", 0.369, 0.5422, 0.8494], ["Mg", 0.5302, 0.475, 0.1839], ["O", 0.7849, 0.0818, 0.8695], ["Mg", 0.9529, 0.3329, 0.9073], ["Mg", 0.2678, 0.4767, 0.0858], ["Al", 0.2409, 0.9472, 0.9665], ["O", 0.8174, 0.55, 0.2539], ["O", 0.4386, 0.62, 0.2543], ["O", 0.772, 0.908, 0.5981], ["Mg", 0.5053, 0.0717, 0.1577], ["Mg", 0.1185, 0.5943, 0.2768], ["O", 0.0478, 0.958, 0.1609], ["O", 0.2081, 0.9659, 0.3307], ["Mg", 0.9213, 0.897, 0.6562], ["O", 0.6412, 0.2631, 0.8405], ["O", 0.5586, 0.2101, 0.2535], ["O", 0.5362, 0.4959, 0.881], ["O", 0.5485, 0.7392, 0.8825], ["Mg", 0.0034, 0.655, 0.5791], ["O", 0.7381, 0.126, 0.3766], ["O", 0.7589, 0.4521, 0.7126], ["O", 0.8101, 0.464, 0.4869], ["O", 0.1188, 0.6916, 0.7876], ["O", 0.7536, 0.0891, 0.1393], ["Mg", 0.5442, 0.8828, 0.9769], ["Al", 0.9006, 0.5035, 0.3754], ["Mg", 0.9892, 0.7748, 0.3893], ["O", 0.0032, 0.0333, 0.707], ["O", 0.459, 0.814, 0.1049], ["Mg", 0.2835, 0.2998, 0.7148], ["Al", 0.3389, 0.238, 0.0544], ["Al", 0.5355, 0.1479, 0.8759], ["O", 0.0065, 0.6051, 0.4178], ["Al", 0.6155, 0.6159, 0.937], ["Al", 0.7404, 0.1976, 0.5099], ["Mg", 0.5028, 0.6779, 0.5886], ["O", 0.36, 0.8575, 0.9078], ["O", 0.2358, 0.8555, 0.086], ["Mg", 0.9943, 0.1659, 0.6181], ["O", 0.4976, 0.854, 0.6803], ["Mg", 0.4999, 0.2034, 0.6288], ["O", 0.506, 0.0816, 0.7484], ["O", 0.5285, 0.0071, 0.5119], ["O", 0.2396, 0.4632, 0.7758], ["Al", 0.7447, 0.0258, 0.0009], ["Al", 0.7778, 0.7028, 0.2705], ["O", 0.2165, 0.3559, 0.5623], ["O", 0.6005, 0.2629, 0.5034], ["O", 0.5716, 0.0559, 0.9901], ["Al", 0.53, 0.7096, 0.1784], ["Al", 0.7124, 0.1928, 0.2464], ["O", 0.9174, 0.8338, 0.8088], ["Al", 0.7411, 0.5434, 0.5964], ["Al", 0.1069, 0.5356, 0.7519], ["O", 0.3742, 0.6644, 0.7278], ["O", 0.8192, 0.6725, 0.6147], ["O", 0.8888, 0.2405, 0.5149], ["O", 0.661, 0.389, 0.1062], ["O", 0.8457, 0.8044, 0.1829], ["O", 0.1717, 0.5976, 0.5954], ["Mg", 0.9427, 0.2468, 0.3516], ["Mg", 0.1551, 0.9521, 0.4937], ["O", 0.0325, 0.8287, 0.5374], ["Mg", 0.5649, 0.8738, 0.399], ["O", 0.1133, 0.5172, 0.1327], ["Al", 0.7652, 0.1936, 0.7745], ["Al", 0.1595, 0.8826, 0.2195], ["O", 0.2101, 0.3141, 0.0244], ["Mg", 0.1334, 0.4721, 0.4709], ["Mg", 0.0054, 0.5624, 0.0234], ["Mg", 0.1669, 0.0325, 0.7266], ["O", 0.4436, 0.3674, 0.6688], ["Al", 0.4164, 0.2815, 0.2688], ["O", 0.4081, 0.568, 0.5009], ["O", 0.3392, 0.1543, 0.6056], ["Al", 0.7956, 0.4173, 0.1575], ["Al", 0.9564, 0.858, 0.0994], ["O", 0.8143, 0.3039, 0.2525], ["Al", 0.2499, 0.215, 0.5072], ["Mg", 0.8654, 0.553, 0.7932], ["Al", 0.3779, 0.5378, 0.3624], ["O", 0.4708, 0.4117, 0.3407], ["O", 0.6133, 0.7541, 0.4937], ["O", 0.3581, 0.1552, 0.1745], ["O", 0.8982, 0.9671, 0.0129], ["Mg", 0.5612, 0.1131, 0.3937], ["Mg", 0.9752, 0.1008, 0.1125], ["O", 0.3943, 0.371, 0.1395], ["Mg", 0.2272, 0.7433, 0.6639], ["O", 0.3143, 0.2254, 0.3719], ["O", 0.8263, 0.7557, 0.3975], ["O", 0.5884, 0.6076, 0.0825], ["O", 0.9162, 0.4093, 0.0649], ["O", 0.0939, 0.7568, 0.2614], ["Mg", 0.7059, 0.912, 0.1919], ["O", 0.9865, 0.507, 0.6624], ["O", 0.1268, 0.9289, 0.8774], ["O", 0.9912, 0.7424, 0.0001], ["Al", 0.4432, 0.7823, 0.7937], ["O", 0.0071, 0.4952, 0.871], ["O", 0.1257, 0.1258, 0.5108], ["Al", 0.7531, 0.7768, 0.529], ["Mg", 0.4017, 0.9878, 0.6269], ["Mg", 0.8122, 0.7855, 0.9316], ["O", 0.2571, 0.0957, 0.9889], ["O", 0.7626, 0.6272, 0.9058], ["Mg", 0.8865, 0.3771, 0.6244], ["Mg", 0.9522, 0.0338, 0.8662], ["O", 0.8991, 0.266, 0.756], ["O", 0.324, 0.6123, 0.9985], ["O", 0.4446, 0.2486, 0.947]]}, "run_times": ["r²SCAN and HSE06 on the channel's crystal in our DFT code (8 atoms): 85 s on 16 vCPUs (Intel Xeon).", "melt, quench and vibrations of the glass with PET-MAD, 6 runs (132 atoms): 1,480 to 3,333 s each on 4 vCPUs (AMD EPYC, Intel Xeon).", "r²SCAN relaxation of the glass in our DFT code, 6 runs (132 atoms): 103 to 296 s each on 16 vCPUs (AMD EPYC).", "levels of the glass in our DFT code, once with HSE06 and twice with dielectric-dependent PBE0, 6 runs (132 atoms): 271 to 443 s each on 16 vCPUs (AMD EPYC).", "melt and quench of the insulator on the channel with PET-MAD, 10 runs (265 atoms): 565 to 5,473 s each on 16 vCPUs (AMD EPYC, Intel Xeon).", "r²SCAN relaxation of the stack in our DFT code, 10 runs (265 atoms): 177 to 570 s each on 16 vCPUs (AMD EPYC, Intel Xeon)."]}